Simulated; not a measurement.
{"formula": "Mn5Ga3", "space_group": "Cmmm", "property": "relaxed structure and formation energy", "method": {"name": "r²SCAN", "program": "dft", "known_error": "On magnetic metals in our tests, it missed measured formation enthalpies by 0.08 eV per atom and volumes by 2% on average. Its competing phases and elements may have used one too. Put on one zero, their energies agreed within 0.13 meV per atom in nine of ten, but about one magnetic run in fifty ended in another state."}, "notes": ["A learned potential took the relaxation's first steps, and DFT finished it. No distortion of lower symmetry was looked for, except any that an order of spins or orbitals brings, so the crystal may be unstable against one.", "The hull is built from a list of measured and predicted phases of these elements, in the same method. Most of those were relaxed by a learned potential and then loosely by DFT, which in a few left the potential's cell as it was.", "In our tests the cohesive energies of 22 transition metals missed by 0.4 eV per atom on average, and a compound carries its elements' errors in proportion.", "The states at the Fermi level are averaged over about 0.1 eV.", "A label such as Mn1 counts that element's sites, in the structure's order.", "The formation energy is relative to antiferromagnetic δ-Mn (lower in r²SCAN than its usual form) and α-Ga.", "A non-collinear magnetic order, of which none was calculated, may be lower.", "r²SCAN can give a metal moments that are too large, or that the real one lacks, and can choose the wrong order.", "r²SCAN's large moments on Mn made several metals' volumes over 5% too large in our tests."], "caution": "Some of these results are doubtful; see the notes after them.", "structure": {"cell": {"a": 7.321, "b": 7.878, "c": 3.927}, "sites": [["Mn", "2a", 0, 0, 0], ["Mn", "4e", 0.25, 0.25, 0], ["Mn", "4h", 0.2567, 0, 0.5], ["Ga", "2b", 0.5, 0, 0], ["Ga", "4j", 0, 0.2375, 0.5]], "relaxed_in": "r²SCAN", "before_relaxation": {"source": "a calculated one from the Alexandria database", "space_group": "Cmmm", "cell": {"a": 6.91, "b": 7.808, "c": 3.823}, "sites": [["Mn", "2a", 0, 0, 0], ["Mn", "4e", 0.25, 0.25, 0], ["Mn", "4h", 0.2566, 0, 0.5], ["Ga", "2b", 0.5, 0, 0], ["Ga", "4j", 0, 0.2318, 0.5]]}}, "values": {"formation_energy_eV_per_atom": -0.18, "energy_above_hull_meV_per_atom": 25, "cohesive_energy_eV_per_atom": 3.26, "band_gap_eV": 0.0, "states_at_fermi_level_per_eV_per_atom": 0.58, "unenhanced_sommerfeld_coefficient_mJ_per_K2_per_mol_of_atoms": 1.37, "density_g_per_cm3": 7.1, "volume_Å3_per_atom": 14.16, "magnetic_order": "antiferromagnetic", "kind_of_order_is_decided_in_this_method": true, "net_moment_μB_per_formula_unit": 0.0, "dimensions_of_bonding": 3, "is_polar": false, "nearest_neighbours_Å": {"Mn–Ga": 2.65, "Mn–Mn": 2.69}, "neighbours": {"Mn1": "8 Mn (4 at 2.69 and 4 at 2.72 Å) and 4 Ga at 2.71 Å [cuboctahedron]", "Mn2": "6 Ga at 2.69 Å and 6 Mn (2 at 2.69 and 4 at 2.78 Å) [cuboctahedron]", "Mn3": "6 Ga (4 at 2.65 and 2 at 2.73 Å) and 6 Mn (2 at 2.72 and 4 at 2.78 Å) [cuboctahedron]", "Ga1": "8 Mn (4 at 2.65 and 4 at 2.69 Å) and 4 Ga at 2.85 Å [cuboctahedron]", "Ga2": "10 Mn at 2.65 to 2.73 Å and 2 Ga at 2.85 Å [cuboctahedron]"}, "lowest_mixture_of_other_formulas": [{"formula": "MnGa", "space_group": "P4/mmm", "share_of_atoms": 0.5, "formation_energy_eV_per_atom": -0.236, "structure_is_from": "the Materials Project"}, {"formula": "Mn3Ga", "space_group": "I4/mmm", "share_of_atoms": 0.5, "formation_energy_eV_per_atom": -0.172, "structure_is_from": "the Materials Project"}], "energy_above_that_mixture_meV_per_atom": 25}, "notes_on_the_results": {"notes": ["Another structure of this formula, one built by analogy with a form of Ni₅Ga₃, in space group Amm2, lies 12 meV per atom above the crystal.", "In its magnetic order, a distortion shifts atoms by up to 0.09 Å, which is averaged out in the structure that is given."]}, "run_times": {"relaxation_and_ground_state": ["The learned potential PET-OMat, first guess at the structure, which DFT may not use (8 atoms): 8 s on 4 vCPUs (AMD EPYC).", "r²SCAN single point, 43 runs (spin-polarised): from 7 s (8 atoms, 90 k-points) to 3.0 min (16 atoms, 420 k-points) on 4 vCPUs, summing to 31 min.", "r²SCAN single point, 2 runs (16 atoms, 192 k-points, spin-polarised, light settings): 7 to 17 s each on 16 vCPUs (AMD EPYC).", "r²SCAN relaxation, 4 runs (spin-polarised): from 20 s (8 atoms, 336 k-points, 4 steps) to 4.4 min (16 atoms, 168 k-points, 11 steps) on 4 vCPUs, summing to 6.2 min.", "r²SCAN relaxation, 3 runs (spin-polarised): from 4 s (8 atoms, 720 k-points, 4 steps) to 5 s (16 atoms, 168 k-points, 7 steps) on one H100 GPU, summing to 12 s.", "r²SCAN relaxation, 7 runs (spin-polarised): from 16 s (8 atoms, 336 k-points, 5 steps) to 1.9 min (16 atoms, 192 k-points, 6 steps) on 16 vCPUs, summing to 5.7 min.", "r²SCAN relaxation (16 atoms, 168 k-points, spin-polarised, 2 steps): 40 s on 16 vCPUs (AMD EPYC).", "r²SCAN single point with band energies (16 atoms, 400 k-points, bands at 166 k-points, spin-polarised): 36 s on 16 vCPUs (AMD EPYC).", "Together these used 4.5 vCPU-hours and 12 s of an H100."]}}